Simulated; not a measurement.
{"formula": "VMnGe", "space_group": "Pnma", "property": "electric field gradients and quadrupole couplings", "method": {"name": "r²SCAN", "program": "dft", "known_error": "In our tests on 74 crystals, none a known magnet or with a U, 83 quadrupole couplings lay typically 10% from the measured ones, but small ones can be far off, and in four salts with nearly degenerate d orbitals Fe's Mössbauer splittings were mostly 1.6 to 3 times too large."}, "notes": ["The gradients are for atoms at rest. Vzz is the tensor's principal value of largest size. A coupling is the size of eQVzz/h, for the isotope's tabulated quadrupole moment Q (Stone, IAEA, INDC(NDS)-0833, 2021).", "The gradients are those of the magnetic state, whose order, uneven filling of the orbitals or slight distortion can give a site a gradient or an asymmetry that the structure's symmetry forbids. Where it makes a site's atoms differ, the largest is given. An NQR line leaves out the hyperfine field of that order, which would split it.", "The remaining notes are on the crystal's structure and ground state.", "r²SCAN can give a metal moments that are too large, or that the real one lacks, and can choose the wrong order.", "r²SCAN's large moments on Mn made several metals' volumes over 5% too large in our tests."], "caution": "Some of these results are doubtful; see the notes after them.", "values": {"sites": {"V": {"Vzz_1e21_V_per_m2": -1.31, "asymmetry": 0.82, "Vzz_axis": "at 57° to its shortest bond (to Ge)", "isotope": "51V", "quadrupole_coupling_size_MHz": 1.65, "highest_NQR_line_MHz": 0.328}, "Mn": {"Vzz_1e21_V_per_m2": 1.95, "asymmetry": 0.33, "isotope": "55Mn", "quadrupole_coupling_size_MHz": 15.6, "highest_NQR_line_MHz": 4.58}, "Ge": {"Vzz_1e21_V_per_m2": 2.3, "asymmetry": 0.07, "isotope": "73Ge", "quadrupole_coupling_size_MHz": 10.9, "highest_NQR_line_MHz": 1.81}}}, "structure": {"cell": {"a": 6.187, "b": 3.597, "c": 7.684}, "sites": [["V", "4c", 0.054, 0.25, 0.1981], ["Mn", "4c", 0.1374, 0.25, 0.5689], ["Ge", "4c", 0.2291, 0.25, 0.8793]], "relaxed_in": "r²SCAN", "starting_structure": "a guess, made by putting other elements into another crystal's structure, and relaxing or resizing it with learned potentials"}, "ground_state": {"method": "r²SCAN", "program": "dft", "energy_above_hull_meV_per_atom": 30, "magnetic_order": "ferrimagnetic"}, "notes_on_the_results": {"notes": ["By Löwdin's projections, V's d orbitals hold 3.98 electrons, and dxy + dx²−y² − (dxz + dyz)/2 − dz² is 0.00, with z along the axis of Vzz. These counts move charge from anions to cations, so they compare only between sites with like neighbours, and to about 0.03 electron. A positive imbalance makes Vzz more positive, but uneven p orbitals, which aren't counted, often outweigh it.", "At Mn and Ge, a coarser mesh of k-points may change the gradient by up to a quarter, or by 0.04 × 10²¹ V/m² where it is small.", "Where the asymmetry is near 1, Vzz's sign and axis say little."]}, "run_times": {"this_property": ["r²SCAN single point with electric field gradients, 2 runs (12 atoms, spin-polarised): 43 s (540 k-points) and 83 s (1,092 k-points) on 16 vCPUs (AMD EPYC).", "r²SCAN single point (12 atoms, 540 k-points, spin-polarised): 50 s on 16 vCPUs (AMD EPYC).", "Together these used 47 vCPU-minutes."]}}